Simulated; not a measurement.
{"formula": "NaLiFeCl4", "space_group": "Imma", "property": "effective masses", "method": {"name": "r²SCAN+U without spin–orbit coupling or phonons, as the bare bands' conductivity masses, averaged over each edge's carriers at 300 K", "program": "The DFT code and BoltzTraP2 26.3.1"}, "notes": ["A carrier's mass is the harmonic mean over directions.", "The distance to the next band is the least at one k-point, among the states within 0.1 eV of the edge.", "The masses are averaged over magnetic domains.", "The moments are held in their order, which a real crystal may have lost at 300 K. Another order, even of nearly the same energy, can halve or double a heavy mass.", "Values are capped at 50 mₑ. A heavier mass is only rough, and the interpolation's noise can make it far too light.", "These masses can depend strongly on the U, and with the same U two codes differed by a quarter in one of our tests. Real carriers in such a crystal may hop as small polarons, which are left out.", "The remaining notes are on the crystal's structure and ground state.", "In our tests on five chlorides and bromides, the gap in r²SCAN with a U was up to 1.5 eV too narrow.", "r²SCAN+U can choose the wrong magnetic order, or give one to a crystal that really has none."], "caution": "Some of these results are doubtful; see the notes after them.", "structure": {"cell": {"a": 7.474, "b": 7.594, "c": 10.894}, "sites": [["Na", "4c", 0.25, 0.25, 0.25], ["Li", "4a", 0, 0, 0], ["Fe", "4e", 0, 0.25, 0.6287], ["Cl", "8h", 0, 0.0091, 0.763], ["Cl", "8i", 0.2457, 0.25, 0.9982]], "relaxed_in": "r²SCAN+U (U = 2.5 eV on Fe)", "starting_structure": "a calculated one from the Alexandria database"}, "values": {"electron_mass_mₑ": "over 50", "electron_masses_by_direction_mₑ": {"along c": "over 50", "along b": "over 50", "along a": "over 50"}, "electron_density_of_states_mass_mₑ": 25, "effective_density_of_conduction_states_at_300_K_per_cm3": 3.1e+21, "distance_to_the_next_conduction_band_of_its_spin_eV": 0.0, "hole_mass_mₑ": 32, "hole_masses_by_direction_mₑ": {"along c": 20, "along a": 46, "along b": 46}, "hole_density_of_states_mass_mₑ": 14, "effective_density_of_valence_states_at_300_K_per_cm3": 1.4e+21, "distance_to_the_next_valence_band_of_its_spin_eV": 0.01}, "ground_state": {"method": "r²SCAN+U", "program": "dft", "energy_above_hull_meV_per_atom": 44, "magnetic_order": "antiferromagnetic"}, "notes_on_the_results": {"notes": ["Electrons: 400 mₑ along c, 430 along b and 450 along a, with a harmonic mean of 430. Their density-of-states mass, with all bands and valleys, is 24.9 mₑ. At the edge's own wavevector, the next band of its spin lies 0.04 eV higher. Among the states within 0.1 eV of the edge, that vertical distance falls to zero.", "The magnetic cell is twice as large as the crystal's primitive cell. That folds the bands, so the next band can be the same one, brought from another wavevector."], "on_the_method": {"known_error": "We have no test on magnets or on bands as narrow as its electrons' and holes', whose masses depend strongly on the functional and the U, and whose real carriers often hop as small polarons."}}, "run_times": {"this_property": ["r²SCAN+U single point with band energies, 4 runs (28 atoms, 64 k-points, spin-polarised): from 24 s (bands at 50 k-points) to 3.0 min (bands at 320 k-points) on 16 vCPUs, summing to 6.9 min.", "BoltzTraP2, band interpolation and Boltzmann transport (28 atoms, 16 bands, 159 irreducible k-points): 5 s on 4 vCPUs (AMD EPYC).", "Together these used 1.8 vCPU-hours."]}}